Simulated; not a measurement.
{"formula": "CaRh2GaGe", "space_group": "P4/nmm", "property": "plasma frequency and Fermi velocity", "method": {"name": "r²SCAN", "program": "The DFT code and BoltzTraP2 26.3.1", "known_error": "In our tests on 28 metals, its plasma frequencies missed the measured ones by 13% in the median and were mostly too high, most of all in the magnets Fe and FeSn, at 1.7 and 2.6 times the measured."}, "notes": ["BoltzTraP2 interpolated the bands from 126 irreducible k-points. The sums over the Fermi surface are at 300 K, without spin–orbit coupling. The plasma frequency is Drude's, unscreened. All electrons are taken to have one mean free path λ, which isn't calculated. Correlations that make electrons heavier are left out."], "values": {"plasma_frequency_eV": 4.43, "rms_fermi_velocity_1e5_m_per_s": 5.86, "resistivity_times_mean_free_path_1e-16_ohm_m2": 15.4, "lowest_plasma_frequency_eV": 3.93, "highest_plasma_frequency_eV": 4.66, "resistivity_times_mean_free_path_along_best_axis_1e-16_ohm_m2": 13.5, "resistivity_times_mean_free_path_along_worst_axis_1e-16_ohm_m2": 21.7}, "structure": {"origin_choice": 2, "cell": {"a": 4.175, "c": 10.201}, "sites": [["Ca", "2c", 0.25, 0.25, 0.2484], ["Rh", "2a", 0.75, 0.25, 0], ["Rh", "2c", 0.25, 0.25, 0.6352], ["Ga", "2b", 0.75, 0.25, 0.5], ["Ge", "2c", 0.25, 0.25, 0.8739]], "relaxed_in": "r²SCAN", "starting_structure": "a calculated one from the Open Quantum Materials Database"}, "ground_state": {"method": "r²SCAN", "program": "dft", "energy_above_hull_meV_per_atom": 0, "magnetic_order": "none"}, "notes_on_the_results": {"notes": ["The plasma frequency is 4.66 eV in the ab plane and 3.93 along c, with a root mean square of 4.43. On their own k-mesh, these sums have 0.39 states per eV and atom at the Fermi level.", "The resistivity times λ is 13.5 × 10⁻¹⁶ Ω m² in the ab plane and 21.7 along c, with a harmonic mean of 15.4."]}, "run_times": {"this_property": ["r²SCAN single point with band energies (10 atoms, 256 k-points, bands at 50 k-points): 19 s on 4 vCPUs (AMD EPYC).", "r²SCAN single point with band energies, 2 runs (10 atoms, 256 k-points): 10 s (bands at 126 k-points) and 14 s (bands at 320 k-points) on 16 vCPUs (AMD EPYC).", "BoltzTraP2, band interpolation and Boltzmann transport, 2 runs (10 atoms, 9 bands): 5 s (126 irreducible k-points) and 6 s (50 irreducible k-points) on 4 vCPUs (AMD EPYC).", "Together these used 8.4 vCPU-minutes."]}}